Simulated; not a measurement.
{"title": "A matched pair for the selective deposition of HfO₂: Hf(NEtMe)₄, with no inhibitor, on TaN(100) and on SiO₂", "precursor": "Hf(NEtMe)₄ [tetrakis(ethylmethylamido)hafnium]", "series": ["Selective deposition: Hf(NEtMe)₄ [tetrakis(ethylmethylamido)hafnium], with no inhibitor, on two surfaces. The first is each member in turn, and the second is amorphous SiO₂ with 4.1 OH per nm²", "Selective deposition: each precursor, with no inhibitor, on two surfaces. The first is bare cubic TaN(100), distorted, and the second is amorphous SiO₂ with 4.1 OH per nm²"], "method": "Plane-wave PAW DFT, on periodic slabs. Learned potentials quenched any glass and proposed the poses and paths, and r²SCAN+rVV10 refined the lowest, so it gives the structures, bond lengths and charges. The other functionals' energies are single points on those structures, with hybrids only where the slab has a gap. A lower pose or path may exist, and only a few sorts of first reaction were searched.", "known_errors": "Such calculations failed our test of whether they predict a measured selectivity. A kinetic rule, which we fixed beforehand, turned their energies into a call of growth on one surface, on the other, or with no selectivity. It was right for 22 of 50 published cases (44%), where always saying “no selectivity” is right for 25. Of the 25 selective cases it got 6 and had 3 backwards, and it called 9 of the other 25 selective. Where all the functionals agreed it was right for 19 of 38. On 24 further cases it got 11, as does that same guess. This tests the slabs, the energies and that rule together, and says nothing of any one energy's accuracy. The simpler comparisons of rates that are given here weren't tested themselves, and neither they nor the methods' agreement should be read as a forecast of whether or where a film grows. Each surface is one small, ideal patch, which is taken to stay as it is. A rate is that of the most reactive site that was found, however scarce, so a face with few such sites can seem as reactive as one with many. Steps, grain boundaries, dirt, later reactions, the precursor's decomposition in the gas and the growth of nuclei are left out, so a ratio of first steps' rates isn't a film's selectivity. This method's transition states missed our check against measurements: r²SCAN+rVV10 put 18 of 19, mostly of small molecules on silicon and metals, lower against the gas than experiments do, and was off by 0.38 eV on average (76% of their mean size, or 3.7 decades in a rate at 250 °C), and rev-vdW-DF2 by 0.30 eV (59%). A second check judged r²SCAN+rVV10's mean errors by pass marks that we fixed beforehand. Its measurements are mostly of small molecules, and its desorptions mostly of weakly bound ones, near 200 K. The 55 free-energy barriers to desorption from metals were 22% off, mostly too high, which passes, but is no better than guessing one value for all (rev-vdW-DF2 was 30% off, mostly too low, and misses). Without Au and Ag r²SCAN+rVV10's error is 32%, which would miss. The 31 on bare oxides and graphite were 18% off, which passes (rev-vdW-DF2 was 29% off, and misses). The 20 prefactors of desorption were 1.5 decades off, mostly too high, which only just passes, but is no better than guessing one value for all. The 16 free-energy barriers to a first reaction on metals were 26% off, mostly too low, which misses (rev-vdW-DF2 was 26% off, mostly too low, and misses). The 14 free-energy barriers to a layer's decomposition on metals were 51% off, mostly too high, which misses, and is no better than guessing one value for all (rev-vdW-DF2 was 50% off, and misses). The worst was four times too high, in a perfect layer that left its fragments no free site, and 3 more layers gave no value. The 10 chances that a precursor reacts at a collision were 4.2 decades off, too high in 8, which misses, and is no better than guessing one value for all (rev-vdW-DF2 was 4.0 decades off, too high in 8, and misses). About half of those references are our estimates from the dose that saturates a face, whereas the calculation is for its best site. The 12 chances that H₂ or CH₄ reacts at a collision with a metal were 1.6 decades off, too high in 12, which passes (rev-vdW-DF2 was 1.0 decades off, too high in 10, and passes). The 43 full layers' densities were 27% off, which misses. On metals the outcome was right for 42 of 43 molecules that react on heating, and 18 of 27 that leave whole, which misses. Another 5 of its slowest cases hadn't ended. No rate was checked for a precursor of Mo, Ru or Hf, on a native oxide, or for any precursor on a layer. The TaN(100) slab isn't in its lowest form. The values here count from the slab as it was prepared, unless they say otherwise. We didn't test whether a state has taken a lower form. Our TaN(100) has only three planes, which may be too few. The SiO₂ slab isn't in its lowest form. The values here count from the slab as it was prepared, unless they say otherwise.", "definitions": "Energies are electronic ones, in eV, with no zero-point term. A binding energy, a top and a reaction energy count from the surface and the molecule apart, and are negative where they lie lower. A reaction's top is its highest saddle, or what stands in for one, and its products may lie higher still. Its barrier is that top above the whole molecule's bound state, as it's given. No barrier was searched between that state and the gas or a path's start, so the desorption barrier is taken as the binding's size. A reaction's values are those of the site where its path was followed, and its product may lie lower at another. A table of the fastest reaction's rates takes each method's own fastest at each temperature. A star marks what is bound to the surface, and ·H a molecule or ligand that has taken up a hydrogen.", "rates": {"about": "Rates are by transition-state theory, from each named method's energies on r²SCAN+rVV10's structures, with a value for each temperature. The spread is the range of the methods' logarithms. rev-vdW-DF2 and optB88-vdW are close kin, so their agreement shows little. Gases are ideal, with their translation, rigid rotation, symmetry number and spin. Calculated vibrations are r²SCAN+rVV10's harmonic ones, of the whole molecule and of the surface's light atoms that it engages. A small imaginary one counts as real, and any under 50 cm⁻¹ is raised to that. Estimated vibrations come from a rule of ours, which turns a gas's rigid motions into soft vibrations and is fitted to calculated ones, so their prefactors are only typical ones. On 919 calculated states, most of them outside that fit, it misses the free energy's thermal part by 12% on average (about 13-fold in a rate at 280 °C), and by far more with bulky ligands, so it's shifted to match a like calculated state where there is one. Every site is taken to cover 0.2 nm², to match the calculated one, to ignore its neighbours and to trap each molecule that strikes it while it's empty. Desorption follows from that by detailed balance. “At once” marks a constant over kT/h, about 10¹³ s⁻¹, where this theory fails and no spread is given. A reaction's rate is how fast an unreacted site is converted for good, if that were its only reaction. A product can fall back until its by-product leaves, or until a further step uses it up, which is assumed to take a second. Only the time that a site spends unreacted is counted, so a rate can exceed that step's. A reaction with no barrier, whose product lies below the bound molecule, is taken straight from the gas, with no wait as that molecule, so its rate is an upper limit. An H atom that splits off an arriving molecule on a metal is assumed not to return. The rate includes the wait for a molecule, so it can't exceed the collisions, and methods that all reach that limit may still differ on the barrier. Tunnelling, other conformers and a weakly bound molecule's free gliding are left out, so the spread isn't the whole error. These are single steps on an ideal face, and not rates of growth.", "celsius": [150, 250, 350], "pressures_Pa": {"precursor": 10}}, "surfaces": {"TaN(100)": {"is": "bare cubic TaN(100), distorted", "note": "Real cubic TaN has vacancies. This perfect, thin slab distorts, which lifts one top N in four and lowers the energy by about 0.17 eV for each top Ta. That pattern is this cell's, not a measured one, and an adsorbate can change it.", "work_function_eV": {"r²SCAN+rVV10": 3.34}}, "SiO₂": {"is": "amorphous SiO₂ with 4.1 OH per nm²", "note": "This is one patch of 1.5 nm² of one glass, whose sites differ from each other and from other patches'. It has strained small rings, and hollows about 5 Å deep.", "slab's_band_edges_from_the_vacuum_eV": {"r²SCAN+rVV10": {"highest_filled": -8.15, "lowest_empty": -1.93}, "HSE06-D3(BJ)": {"highest_filled": -9.09, "lowest_empty": -1.75}}}}, "precursor_on_the_clean_surfaces": {"SiO₂": {"cell": "1.45 nm², 101 atoms before the gas, 1×1 k-points and 540 eV", "whole_molecule": {"held_by": "1 bond between its N and the face's Si, 1 bond between its Hf and the face's O and 1 hydrogen bond between its N and the face's H", "shortest_distances_Å": {"its N to the face's Si": 1.88, "its Hf to the face's O": 2.26, "its N to the face's H": 1.71}, "its_most_stretched_bond": "Hf–N, by 10%", "bader_charge_of_the_bound_molecule_e": 0.15, "binding_energy_eV": {"r²SCAN+rVV10": -1.71, "rev-vdW-DF2": -1.52, "optB88-vdW": -1.96, "HSE06-D3(BJ)": -1.72, "ωB97M-V": -1.78, "spread": "0.44 eV (26%)"}, "vibrations": "calculated", "desorption": {"log10_prefactor_per_second_at_250_C": 22.7, "log10_rate_constant_per_second": {"r²SCAN+rVV10": [4.2, 7.7, 10.1], "rev-vdW-DF2": [6.4, 9.5, 11.6], "optB88-vdW": [1.2, 5.3, 8.1], "HSE06-D3(BJ)": [4.0, 7.6, 10.0], "ωB97M-V": [3.2, 7.0, 9.5], "spread": [5.2, 4.2, 3.5]}}}, "fastest_reaction_by_r²SCAN+rVV10_at_250_C": {"equation": "O–H* + Hf(NEtMe)₄ → O–Hf(NEtMe)₃* + HNEtMe, with further changes of bonds", "doubts": ["Some of these results are doubtful; see the notes after them."], "sort": "exchange of its NEtMe with the face's O–H", "reaction_energy_with_the_by_product_in_the_gas_eV": {"r²SCAN+rVV10": -2.05, "rev-vdW-DF2": -2.0, "optB88-vdW": -2.23, "HSE06-D3(BJ)": -2.17, "ωB97M-V": -2.01, "spread": "0.23 eV (11%)"}, "desorption_barrier_of_the_by_product_eV": {"r²SCAN+rVV10": 1.4, "rev-vdW-DF2": 1.27, "optB88-vdW": 1.49, "HSE06-D3(BJ)": 1.35, "ωB97M-V": 1.51, "spread": "0.24 eV (17%)"}, "vibrations": "calculated", "notes_on_the_results": {"doubts": ["No barrier was found on the path to its product, so its rate is an upper limit.", "Bonds other than its own changed too, and the energies include that."]}}}}, "run_times": {"about": "Measured hours of all the calculations that this pair draws on, most of which other records share. A card is a GPU.", "programs": ["dft", "dft", "PET-MAD-S 1.6.0", "dft-python", "simple-dftd3 1.7"], "r²SCAN+rVV10": {"core_hours": 3534.58}, "rev-vdW-DF2": {"core_hours": 123.42}, "optB88-vdW": {"core_hours": 195.09}, "HSE06-D3(BJ)": {"core_hours": 1.03, "card_hours": 0.02}, "ωB97M-V": {"core_hours": 5.09, "card_hours": 0.04}, "searches, and other runs": {"core_hours": 777.66, "card_hours": 0.05}}}